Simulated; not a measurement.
{"conductor": "Mo (bcc)", "boundary": "Σ3 (112)[1-10] symmetric tilt boundary (the coherent twin)", "disorientation_deg": 60.0, "guest": "W", "series": ["The resistance that guests add to the Σ3 (112)[1-10] symmetric tilt boundary of Mo (bcc)", "The resistance that W adds to conductors' grain boundaries"], "method": "Landauer transmission at zero bias between two semi-infinite perfect crystals, from plane-wave PAW DFT in our DFT code, in r²SCAN, PBEsol and LAK (the meta-GGA of Lebeda, Aschebrock and Kümmel), all on one structure. The junction's potential comes from a slab of 39 atoms, with about 15 Å or more of each crystal, k-points that span 38 Å or more, a Gaussian smearing of 0.1 eV and no search for lower electronic states. Each crystal's potential comes from a bulk run of its own. The plane waves fade out smoothly around 450 eV in r²SCAN, 330 eV in PBEsol and 570 eV in LAK. The conductance per area, G, is averaged over the electrons' energies at 300 K, with the atoms at rest, and is summed over 2,303 inequivalent k-points in r²SCAN, which the program refined. With G₁ and G₂ the perfect crystals' ballistic conductances, the specific resistance is 1/G − (1/G₁ + 1/G₂)/2, a formula that takes the arriving electrons' directions to be randomised. 1 fΩ m² is 10⁻¹⁵ Ω m². Those sizes and methods are of the cell with 8.22 guests per nm². The clean boundary has the same cutoffs, in its own repeat.", "structure_found_by": "The clean boundary is flat, ordered and at 0 K. 3,682 trials on interatomic potentials, ranked by the learned potential PET-MAD, proposed its forms. r²SCAN relaxed the best in a periodic bicrystal, whose boundaries are about 13 Å apart, and this is the lowest that ended soundly, or the simplest that ties with it. It was then set between two perfect crystals at r²SCAN's lattice, which were held at the offset of that bicrystal's grains, and r²SCAN relaxed the 19 Å between them again, in a slab with about 7 Å or more of each. At 1.37 guests per nm², a learned potential proposed the guest's sites, r²SCAN relaxed 3 of them, and the lowest sound one was taken. Each denser cell starts from that site in a smaller repeat, with no new search, so it needn't be the lowest form at its coverage, and whether it would form wasn't calculated. Every cell was relaxed as a bicrystal with guests at one of its two boundaries, whose grains could part and slide, and then between perfect crystals as the clean one was. The guests are an ordered array, and not a random one. The dilute guest had no moment over 0.1 μB, so no cell has spin.", "tests": "On 15 ordered grain boundaries in 11 conductors, 25 Å of each crystal in the slab changed the resistance by at most 0.5%. Relaxing a region about 10 Å thicker around each of those boundaries changed its resistance by at most 2%. As a second code, SIESTA with TBtrans repeated 200 of our smaller ordered boundaries in PBEsol, on the same structures and by the same formula. Of those, 95 had a guest, and 183 were drawn at random. It gave no result on 2 more. Our DFT code's whole resistance differed from SIESTA's by a median 1.3%, and by at most 20%. In seven null tests, in which the guest was the host's own atom in a shaken supercell, the resistance came within 1.5% of the clean boundary's, and our margin for a real change is twice that. Without the refined run, what the guests add in the main method moved by a median 0.2% of the clean boundary's resistance, and by at most 3%, in 51 cells of 19 cases. A null test at copper's coherent twin was then 3.6% off, so without that run the margin is 7% at a boundary that reflects under a tenth.", "lab_check": "We found no usable measurement of what a known amount of an impurity adds to a boundary's resistance. On elemental metals' clean boundaries this method missed its lab check, as in earlier studies, since real polycrystals resisted up to several times as much.", "the_dilute_site": {"about": "In r²SCAN, PBEsol and RPBE, on r²SCAN's structures, scaled to each method's lattice, at a fixed length and at 0 K. A negative energy favours the boundary over the guest's lowest site in the bulk. In 20 tests, twice the area moved such an energy by about 0.04 eV on average (3 to 6% of the mean size), and by 0.2 eV at most. The lab check above isn't of these energies.", "sort": "in place of Mo", "distance_from_the_boundary's_plane_A": 0.0, "segregation_energy_eV": {"r²SCAN": 0.01, "PBEsol": 0.01, "RPBE": 0.01}}, "by_coverage": [{"guests_per_nm2": 1.37, "guests'_spacing_along_their_rows_and_between_those_A": [8.9, 8.2], "doubts": ["Some of these results are doubtful; see the notes after them."], "results": {"r²SCAN": {"specific_resistance_fOhm_m2": 0.668, "conductance_per_fOhm_m2": 0.6663, "perfect_crystal's_ballistic_conductance_per_fOhm_m2": 1.2, "percent_of_channels_reflected": 44.5, "program's_estimate_of_the_k_sum's_error_in_the_conductance_percent": 0.8}, "PBEsol": {"specific_resistance_fOhm_m2": 0.654, "conductance_per_fOhm_m2": 0.6848, "perfect_crystal's_ballistic_conductance_per_fOhm_m2": 1.24, "percent_of_channels_reflected": 44.8, "program's_estimate_of_the_k_sum's_error_in_the_conductance_percent": 0.7}, "LAK": {"specific_resistance_fOhm_m2": 0.686, "conductance_per_fOhm_m2": 0.6437, "perfect_crystal's_ballistic_conductance_per_fOhm_m2": 1.15, "percent_of_channels_reflected": 44.1, "program's_estimate_of_the_k_sum's_error_in_the_conductance_percent": 0.7}}, "clean_boundary's_specific_resistance_fOhm_m2": {"r²SCAN": 0.66, "PBEsol": 0.648, "LAK": 0.676}, "added_resistance_fOhm_m2": {"r²SCAN": 0.007, "PBEsol": 0.006, "LAK": 0.009}, "added_as_percent_of_the_clean": {"r²SCAN": 1, "PBEsol": 1, "LAK": 1}, "agreement": "The change is within our margin of 3% in every method.", "in_r²SCAN": {"guest's_neighbours_within_1.25_times_its_shortest_bonds_A": {"Mo": [2.73, 2.73, 2.77, 2.77, 2.77, 2.77, 2.77, 2.77, 3.17, 3.17, 3.17, 3.17, 3.19, 3.19]}, "widening_over_the_clean_boundary_A": 0.0, "grains'_slide_from_the_start_A": 0.0, "largest_change_in_a_distance_under_3.5_A_from_the_start_A": 0.01, "guest's_Bader_charge_e": -0.17}, "notes_on_the_results": {"doubts": ["In r²SCAN and PBEsol and LAK this cell or the clean one lacks the second, refined self-consistent run, so their difference is less sure.", "In the transmission's longer slab r²SCAN leaves a force of 0.11 eV/Å on a relaxed atom."]}}, {"guests_per_nm2": 2.74, "guests'_spacing_along_their_rows_and_between_those_A": [5.2, 7.0], "doubts": ["Some of these results are doubtful; see the notes after them."], "results": {"r²SCAN": {"specific_resistance_fOhm_m2": 0.671, "conductance_per_fOhm_m2": 0.6646, "perfect_crystal's_ballistic_conductance_per_fOhm_m2": 1.2, "percent_of_channels_reflected": 44.6, "program's_estimate_of_the_k_sum's_error_in_the_conductance_percent": 0.7}, "PBEsol": {"specific_resistance_fOhm_m2": 0.656, "conductance_per_fOhm_m2": 0.6835, "perfect_crystal's_ballistic_conductance_per_fOhm_m2": 1.24, "percent_of_channels_reflected": 44.8, "program's_estimate_of_the_k_sum's_error_in_the_conductance_percent": 0.7}, "LAK": {"specific_resistance_fOhm_m2": 0.693, "conductance_per_fOhm_m2": 0.641, "perfect_crystal's_ballistic_conductance_per_fOhm_m2": 1.15, "percent_of_channels_reflected": 44.4, "program's_estimate_of_the_k_sum's_error_in_the_conductance_percent": 0.6}}, "clean_boundary's_specific_resistance_fOhm_m2": {"r²SCAN": 0.66, "PBEsol": 0.648, "LAK": 0.676}, "added_resistance_fOhm_m2": {"r²SCAN": 0.011, "PBEsol": 0.008, "LAK": 0.016}, "added_as_percent_of_the_clean": {"r²SCAN": 2, "PBEsol": 1, "LAK": 2}, "agreement": "The change is within our margin of 3% in every method.", "in_r²SCAN": {"guest's_neighbours_within_1.25_times_its_shortest_bonds_A": {"Mo": [2.73, 2.73, 2.76, 2.76, 2.77, 2.77, 2.77, 2.77, 3.17, 3.17, 3.17, 3.17, 3.19, 3.19]}, "widening_over_the_clean_boundary_A": 0.0, "grains'_slide_from_the_start_A": 0.01, "largest_change_in_a_distance_under_3.5_A_from_the_start_A": 0.05, "guest's_Bader_charge_e": -0.17}, "notes_on_the_results": {"doubts": ["In r²SCAN and PBEsol and LAK this cell or the clean one lacks the second, refined self-consistent run, so their difference is less sure.", "In the transmission's longer slab r²SCAN leaves a force of 0.11 eV/Å on a relaxed atom."]}}, {"guests_per_nm2": 8.22, "guests'_spacing_along_their_rows_and_between_those_A": [2.7, 4.5], "doubts": ["Some of these results are doubtful; see the notes after them."], "results": {"r²SCAN": {"specific_resistance_fOhm_m2": 0.708, "conductance_per_fOhm_m2": 0.648, "perfect_crystal's_ballistic_conductance_per_fOhm_m2": 1.2, "percent_of_channels_reflected": 45.9, "program's_estimate_of_the_k_sum's_error_in_the_conductance_percent": 0.6}, "PBEsol": {"specific_resistance_fOhm_m2": 0.687, "conductance_per_fOhm_m2": 0.6694, "perfect_crystal's_ballistic_conductance_per_fOhm_m2": 1.24, "percent_of_channels_reflected": 46.0, "program's_estimate_of_the_k_sum's_error_in_the_conductance_percent": 0.6}, "LAK": {"specific_resistance_fOhm_m2": 0.745, "conductance_per_fOhm_m2": 0.6199, "perfect_crystal's_ballistic_conductance_per_fOhm_m2": 1.15, "percent_of_channels_reflected": 46.2, "program's_estimate_of_the_k_sum's_error_in_the_conductance_percent": 0.6}}, "clean_boundary's_specific_resistance_fOhm_m2": {"r²SCAN": 0.66, "PBEsol": 0.648, "LAK": 0.676}, "added_resistance_fOhm_m2": {"r²SCAN": 0.048, "PBEsol": 0.039, "LAK": 0.069}, "added_as_percent_of_the_clean": {"r²SCAN": 7, "PBEsol": 6, "LAK": 10}, "agreement": "All 3 methods with a value have it raise the resistance, by 6% to 10%.", "in_r²SCAN": {"guest's_neighbours_within_1.25_times_its_shortest_bonds_A": {"W": [2.73, 2.73], "Mo": [2.77, 2.77, 2.77, 2.77, 2.77, 2.77, 3.17, 3.17, 3.17, 3.17, 3.19, 3.19]}, "widening_over_the_clean_boundary_A": 0.01, "grains'_slide_from_the_start_A": 0.01, "largest_change_in_a_distance_under_3.5_A_from_the_start_A": 0.06, "guest's_Bader_charge_e": -0.15}, "notes_on_the_results": {"doubts": ["In r²SCAN and PBEsol and LAK this cell or the clean one lacks the second, refined self-consistent run, so their difference is less sure.", "In the transmission's longer slab r²SCAN leaves a force of 0.12 eV/Å on a relaxed atom."]}}], "the_boundary": {"about": "In r²SCAN, for the clean boundary in the periodic bicrystal. A bond joins atoms within 3.8 Å. An atom is disturbed if its neighbours lie, as a root mean square, over a tenth of the shortest bond from their places in either grain.", "lattice_constants_A": [3.151, 3.151, 3.151], "energy_J_m2": 0.627, "excess_volume_A3_per_A2": 0.07, "repeat's_area_A2": 12.2, "the_boundary's_plane_is": "a mirror", "disturbed_atoms_per_nm2": 24.7, "net_bonds_missing_per_nm2": 8.2, "shortest_distances_A": {"bicrystal": {"Mo–Mo": 2.69}, "bulk": {"Mo–Mo": 2.73}}}, "structure_at_8.22_guests_per_nm2": {"guest's_place_among_the_atoms_between_counted_from_0": 7, "repeat_in_the_plane_A": [[4.4559, 0.0, 0.0], [0.0, 2.7287, 0.0]], "lower_crystal": {"fills_the_heights_below_A": 3.253, "vectors_A": [[0.0, 2.7287, 0.0], [-4.4559, 0.0, 0.0], [2.2279, -0.9096, 1.2863]], "atoms_A": [["Mo", -0.005, 1.366, 6.469]]}, "atoms_between_A": [["Mo", -0.006, 0.467, 3.893], ["Mo", 2.222, 2.276, 5.179], ["Mo", -0.006, 1.362, 6.465], ["Mo", 2.222, 0.456, 7.756], ["Mo", -0.006, 2.283, 9.037], ["Mo", 2.222, 1.357, 10.326], ["Mo", -0.006, 0.459, 11.583], ["W", 2.222, 2.253, 12.943], ["Mo", -0.006, 0.455, 14.303], ["Mo", 2.222, 1.353, 15.561], ["Mo", 4.45, 2.279, 16.849], ["Mo", 2.222, 0.452, 18.131], ["Mo", 4.45, 1.358, 19.422], ["Mo", 2.222, 2.272, 20.707], ["Mo", 4.45, 0.463, 21.994]], "upper_crystal": {"fills_the_heights_above_A": 22.633, "vectors_A": [[0.0, -2.7287, 0.0], [4.4559, 0.0, 0.0], [-2.2279, 0.9096, 1.2863]], "atoms_A": [["Mo", -0.006, 1.363, 19.418]]}}, "notes_on_the_results": {"doubts": ["In r²SCAN the guest hardly binds to this boundary, if at all, so it wouldn't gather there. Its site lies 0.0 Å from the plane."]}, "run_times": ["r²SCAN relaxation between two leads, in our DFT code, 2 runs (25 atoms): 26 to 72 s each on 16 vCPUs (AMD EPYC, Intel Xeon).", "r²SCAN relaxation of a bicrystal and its third vector, in our DFT code (120 atoms): 85 s on 32 vCPUs (AMD EPYC).", "r²SCAN relaxation of a bicrystal and its third vector, in our DFT code (120 atoms): 13 s on one H200.", "r²SCAN relaxation between two leads, in our DFT code, 2 runs (75 to 150 atoms): 69 to 498 s each on 32 vCPUs (AMD EPYC, AMD EPYC 9755).", "r²SCAN transmission in our DFT code, 2 runs (117 to 234 atoms): 150 to 435 s each on one H100.", "PBEsol transmission in our DFT code, 2 runs (117 to 234 atoms): 159 to 353 s each on one H100.", "LAK transmission in our DFT code, 2 runs (117 to 234 atoms): 192 to 651 s each on one H100.", "r²SCAN transmission in our DFT code, 2 runs (39 atoms): 215 to 529 s each on 16 vCPUs (AMD EPYC).", "PBEsol transmission in our DFT code, 2 runs (39 atoms): 170 to 1,328 s each on 16 vCPUs (AMD EPYC, Intel Xeon).", "LAK transmission in our DFT code, 2 runs (39 atoms): 343 to 701 s each on 16 vCPUs (AMD EPYC).", "r²SCAN relaxation of a bicrystal and its third vector, in our DFT code, 4 runs (20 to 60 atoms): 15 to 80 s each on 16 vCPUs (AMD EPYC)."]}